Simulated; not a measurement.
{"formula": "Sc5MgAl3", "space_group": "P6_3/mcm", "property": "magnetic moments under pressure", "method": {"name": "r²SCAN, from cells of slightly less and more volume with the shape and atoms relaxed, at 0 K", "program": "dft", "known_error": "In our tests of r²SCAN on three strongly magnetic metals, the net moment's fall with pressure was within 12% of the measured one in two of them, but three times too small in YFe₂, and in 29 crystals whose d ln m/d ln V was 1 or more, another meta-GGA found no magnetic order in half, and typically differed by a factor of two in the rest."}, "caution": "The crystal's structure or ground state is in some doubt; see the notes after the results.", "values": {"log_moment_slope_with_log_volume": 0.57, "hydrostatic_bulk_modulus_GPa": 70.6}, "structure": {"cell": {"a": 8.474, "c": 6.066}, "sites": [["Sc", "4d", "1/3", "2/3", 0], ["Sc", "6g", 0.3166, 0, 0.25], ["Mg", "2b", 0, 0, 0], ["Al", "6g", 0.6508, 0, 0.25]], "relaxed_in": "r²SCAN", "starting_structure": "a calculated one from the Alexandria database"}, "ground_state": {"method": "r²SCAN", "program": "dft", "energy_above_hull_meV_per_atom": 13, "magnetic_order": "ferromagnetic", "kind_of_order_is_decided_in_this_method": false}, "notes_on_the_results": {"notes": ["With 2% less and more volume (steps of 0.02 in ln V), and the shape and atoms relaxed, in the same magnetic order, the pressure changes by +1.47 and −1.36 GPa, which is a bulk modulus of 70.6 GPa. Each 1% of volume changes a by 0.31% and c by 0.37%.", "The integral of the spin density's size, which is 0.15 μB per atom, changes by −1.19% when squeezed and by +1.08% when stretched, so d ln m/d ln V is 0.57. The net moment changes by −0.010 and +0.008 μB per formula unit.", "The remaining notes are on the crystal's structure and ground state.", "The magnetic order is undecided, since the lowest states are too close to rank with confidence. DFT often gives a metal weak moments that the real one lacks, so this one's may not be real."]}, "run_times": {"this_property": ["r²SCAN relaxation in a fixed cell, 5 runs (18 atoms, 288 k-points, spin-polarised): from 16 s (1 step) to 41 s (3 steps) on 16 vCPUs (AMD EPYC), summing to 2.4 min."]}}